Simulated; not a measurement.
{"formula": "Nb3AuC", "space_group": "Cmcm", "property": "orbital make-up of the electronic states", "method": {"name": "r²SCAN, with Löwdin's projections of the states", "program": "our DFT code", "known_error": "In our tests on 61 crystals, our DFT code and VASP agreed within 0.05 eV on a centre and 1 point on a share nine times in ten, but another choice of orbitals often changes a share by 10 to 60% of itself, and typically moves a centre by 0.1 eV, or by 0.3 for an early metal's d and 0.7 for a metal's p."}, "notes": ["Our DFT code projects the states on free atoms' orbitals, made orthogonal by Löwdin's method, and our own script averages over energy, so counts and shares are approximate.", "A shell's centre is the mean energy of the middle 80% of its filled states, over all its element's atoms, and its marks are the means around their 10% and 90% points. Its count includes its share of the bonds, so a formally empty shell has one too.", "Energies are from the Fermi level, and states are counted down to −12 eV, or −17 for Nb 4d and C 2p. A shell may have gaps between its marks, so its centre is a mean and needn't be a level. Weight in a distant band can pull a mark far out, and the centre too.", "Densities of states are of both spins, and are converged to about 5%, except beside narrow peaks and in dips. Those at the Fermi level are averaged over about 0.1 eV, so beside a steep edge they take in its tail.", "The rest of the states lies in shells that aren't named, such as most elements' outer s, or in no orbital, as between the atoms. Most metals' empty p shells aren't projected on, so their neighbours' counts and shares take in part of that weight.", "These states are calculated without spin–orbit coupling, which would split Au 5d."], "structure": {"cell": {"a": 3.192, "b": 11.169, "c": 8.75}, "sites": [["Nb", "4c", 0, 0.0332, 0.25], ["Nb", "8f", 0, 0.3737, 0.0412], ["Au", "4c", 0, 0.7443, 0.25], ["C", "4a", 0, 0, 0]], "relaxed_in": "r²SCAN", "starting_structure": "a calculated one from the Alexandria database"}, "values": {"filled_shells": {"Nb 4d": {"electrons_per_atom": 4.1, "centre_eV": -2.65, "lower_mark_eV": -6.5, "upper_mark_eV": -0.5}, "Au 5d": {"electrons_per_atom": 9.4, "centre_eV": -5.42, "lower_mark_eV": -6.1, "upper_mark_eV": -3.6}, "C 2p": {"electrons_per_atom": 3.2, "centre_eV": -4.37, "lower_mark_eV": -6.0, "upper_mark_eV": -2.6}}, "states_at_the_fermi_level_per_eV_per_atom": 0.69, "mean_states_per_eV_per_atom_in_ranges_from_the_fermi_level": {"−1.5 to 0 eV": 0.72, "−0.3 to 0 eV": 0.59, "0 to 0.3 eV": 0.75, "0 to 1.5 eV": 0.63}, "shares_at_the_fermi_level_percent": {"Nb 4d": 83, "Au 5d": 5, "C 2p": 2, "the rest": 10}, "states_at_the_fermi_level_per_eV_per_atom_of_its_element": {"Nb 4d": 0.95, "Au 5d": 0.19, "C 2p": 0.061}}, "ground_state": {"method": "r²SCAN", "program": "our DFT code", "energy_above_hull_meV_per_atom": 33, "magnetic_order": "none"}, "notes_on_the_results": {"notes": ["Within 1.5 eV of the Fermi level the density of states, per eV and atom and averaged over about 0.1 eV, is highest (0.86) at −1.20 eV. Within 1.5 eV of the Fermi level it is lowest (0.50) at +0.75 eV."]}, "run_times": {"this_property": ["Our DFT code, r²SCAN single point with density of states (10 atoms, 576 k-points, 3,528-point k-mesh for the density of states): 36 s on 16 vCPUs (AMD EPYC)."]}}